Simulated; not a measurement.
{"formula": "Be2SeS", "space_group": "I-42d", "property": "point defect", "of": {"defect": "N on S's site"}, "method": {"name": "HSE06 supercell at one k-point, with the atoms held where r²SCAN left them after a search in PBEsol, and corrected for its size", "program": "VASP 6.6.1, with our DFT code for the band gap and the permittivities, and pydefect 0.10.1 for the correction", "known_error": "Only two deep acceptors' levels were checked, which were 0.06 and 0.13 eV deeper than measured; it binds localised holes less deeply than our study in r²SCAN, by up to 2 eV in the widest gaps."}, "notes": ["Charges from +1 to −1 were calculated, in a supercell of 64 atoms whose images lie 10.0 Å apart. There, at one mean-value k-point, away from Γ, VASP relaxed nine defect structures with PBEsol, and then, with r²SCAN, the best at each charge that the defect held. A relaxation stops, often at its first step in the second functional, once it is predicted to gain under 4 meV more in the first or 8 meV in the second, and that gain is counted. One that runs out of steps may have up to 50 meV left. The size correction (after Kumagai and Oba) uses a static permittivity of 7.3.", "Only the nearest neighbours are listed, so longer bonds may be left out.", "The remaining notes are on the crystal's structure and ground state.", "The gap in r²SCAN is typically 20 to 30% too narrow, by our tests."], "caution": "Some of these results are doubtful; see the notes after them.", "structure": {"cell": {"a": 5.015, "c": 10.022}, "sites": [["Be", "8d", 0.268, 0.25, 0.125], ["Se", "4a", 0, 0, 0], ["S", "4b", 0, 0, 0.5]], "relaxed_in": "r²SCAN", "starting_structure": "a calculated one from the Alexandria database"}, "values": {"host_band_gap_eV": 3.7, "stable_charges": [0, -1], "further_charges_may_be_stable": true, "transition_levels": [{"charges": "0/-1", "above_valence_band_eV": 0.14, "below_conduction_band_eV": 3.56, "kind": "shallow acceptor"}]}, "ground_state": {"method": "r²SCAN", "program": "our DFT code", "energy_above_hull_meV_per_atom": 10, "magnetic_order": "none"}, "notes_on_the_results": {"notes": ["VASP then ran HSE06 on two of the defect's structures and on the perfect cell, with the atoms held. Those are the states that were stable in r²SCAN or might become so, and the hybrid hasn't tested any other charge. The valence-band top is the perfect cell's highest level, moved by r²SCAN's step from its k-point to the true top, and the gap of 3.7 eV is HSE06's by our DFT code.", "As the Fermi level rises through the gap, the defect's charge goes from 0 to −1. (0/−1) is shallow: no deeper state of its hole was found, and a hydrogen-like model with a calculated band mass of 0.56 free-electron masses binds it by roughly 0.14 eV. No positive state was found to be stable in the gap (but no starting structure put a second hole into the first one's distortion).", "Counting from the valence-band top, the study from r²SCAN's energies, in the same gap, has (0/−1) at 0.28 eV. That study's energy at a charge of 0 isn't plain r²SCAN's, whose self-interaction tends to spread a carrier. The trapped hole's energy is taken from its orbital, as calculated in the same structure without that carrier.", "At a charge of −1, it has 4 Be at 1.69 Å, where S had 4 Be at 2.12 Å.", "At a charge of 0, HSE06 leaves a force of 0.9 eV/Å, net of any in the perfect cell, on an atom of a localised state that misses being stable by 0.11 eV, so that state might gain up to some tenths of an eV by relaxing.", "A shallow level's depth isn't the hybrid's own, since the model takes its mass and permittivity from the study in r²SCAN. HSE06 often makes so wide a gap too narrow, by a few tenths of an eV or, in the widest, by over 2 eV, so levels may lie further from one edge or both than is given, and one just inside the true gap may be missed."]}, "run_times": {"this_property": ["Our DFT code, r²SCAN single point (8 atoms, 75 k-points): 5 s on 4 vCPUs (Intel Xeon).", "Our DFT code, HSE06 single point with band energies (8 atoms, 75 k-points, bands at 1 k-point): 10 s on 16 vCPUs (AMD EPYC).", "Our DFT code, r²SCAN single point with band energies (8 atoms, 147 k-points, bands at 4 k-points): 6 s on 4 vCPUs (Intel Xeon).", "Our DFT code, r²SCAN DFPT Γ-point phonons, permittivity and Born charges with their ground state (8 atoms, 75 k-points, further k-points of its own for the field's response): 25 s on 4 vCPUs (AMD EPYC).", "pydefect, finite-size charge corrections, 12 runs: 2 to 4 s each on 4 vCPUs, summing to 31 s.", "Its runs, timed or not, include those on the perfect crystal, and the semilocal search for the defect's structures."]}}